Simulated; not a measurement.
{"formula": "Zn2SiO5", "space_group": "Imm2", "property": "core-level shift in X-ray photoemission", "of": {"line": "O 1s", "reference": "IrO₂, in space group 136"}, "method": {"name": "r²SCAN without spin–orbit coupling, with a core electron taken out of one atom in a supercell of 64 atoms, and the valence electrons relaxed (ΔSCF). Our own script subtracts the reference crystal's result", "program": "VASP 6.6.1, with our DFT code and pydefect 0.10.1 for a charged supercell's images", "known_error": "In our tests on 16 lines of oxides with a gap, 11 shifts were 0.4 to 1.5 eV above the measured ones, by 1.1 on average, and the others, which were Ti's and those of the narrow-gap Bi₂O₂Se, were up to 0.8 below them."}, "notes": ["The hole leaves the supercell charged. The screening part includes a correction of +0.76 eV for its periodic images, with the electrons' permittivity of 2.7 to 2.9 that our DFT code gives in r²SCAN.", "Counted from the valence band's top, as the known error's measurements of such crystals are too, a shift tells as much of that top as of the atom's charge. Counted from the Fermi level, as most spectra are, the line would lie higher by up to that top's real distance from the conduction band. The top is r²SCAN's, whose error differs between kinds of state, so a small shift between two crystals with unlike tops may be the functional's.", "The sites of O are numbered as the structure lists them, and a value without a site is the mean over its atoms.", "A positive shift is a higher binding energy than the reference's. The initial-state part is from the level's depth in the ground state, and the screening part is positive where the hole is screened less well than in the reference. Satellites, vibrations and surfaces are left out.", "The level's depth is from the crystal's own cell, and the screening part from two runs of the supercell with the same settings, with the hole and without. There the hole's atom is a species of its own, and the others may have softer PAW files.", "The reference was calculated at its measured structure.", "The remaining notes are on the crystal's structure and ground state.", "The gap in r²SCAN is typically 20 to 30% too narrow, by our tests."], "structure": {"cell": {"a": 7.685, "b": 11.145, "c": 5.067}, "sites": [["Zn", "8e", 0.2239, 0.1546, 0], ["Si", "4d", 0, 0.1375, 0.4896], ["O", "2a", 0, 0, 0.379], ["O", "2b", 0, 0.5, 0.3185], ["O", "4c", 0.3478, 0, 0.9862], ["O", "4d", 0, 0.1441, 0.8091], ["O", "8e", 0.1731, 0.1994, 0.3671]], "relaxed_in": "r²SCAN", "starting_structure": "a calculated one from the Alexandria database"}, "values": {"binding_energy_from_the_valence_band_top_eV": 530.72, "binding_energy_shift_eV": 0.72, "initial_state_part_eV": -1.77, "screening_part_eV": 2.49, "binding_energy_from_the_valence_band_top_by_site_eV": {"O1": 530.78, "O2": 533.2, "O3": 531.18, "O4": 530.17, "O5": 530.13}, "binding_energy_shift_by_site_eV": {"O1": 0.78, "O2": 3.2, "O3": 1.18, "O4": 0.17, "O5": 0.13}, "initial_state_part_by_site_eV": {"O1": -2.22, "O2": 0.84, "O3": -0.88, "O4": -2.36, "O5": -2.46}, "screening_part_by_site_eV": {"O1": 2.99, "O2": 2.36, "O3": 2.06, "O4": 2.53, "O5": 2.59}, "counted_from": "the valence band's top", "reference_counted_from": "the Fermi level"}, "ground_state": {"method": "r²SCAN", "program": "our DFT code", "energy_above_hull_meV_per_atom": 116, "magnetic_order": "none"}, "notes_on_the_results": {"notes": ["In r²SCAN, whose gaps are usually too narrow, the hole at O2 pulls an empty level down to the valence band, and 0.1 electrons fall into it. That makes the energy less sure than usual. If a real hole does so too, its line has satellites, and this is the energy of its best screened part."]}, "run_times": {"this_property": ["Our DFT code, r²SCAN DFPT permittivity and Born charges with their ground state (16 atoms, 96 k-points, further k-points of its own for the field's response): 31 s on 16 vCPUs (Intel Xeon).", "pydefect, image-charge correction: 2 s on 4 vCPUs (AMD EPYC).", "Its runs, timed or not, include those on its reference."]}}